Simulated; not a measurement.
{"formula": "As2Se3", "space_group": "C2/m", "property": "point defect", "of": {"defect": "Se vacancy", "site": ["Se", "4i", 0.4665, 0, 0.7111]}, "method": {"name": "HSE06 supercell at one k-point, with the atoms relaxed from where r²SCAN+rVV10 left them after a search in PBEsol, and corrected for its size, with r²SCAN+rVV10's changes of energy in a larger supercell of 100 atoms", "program": "VASP 6.6.1, with our DFT code for the band gap and the permittivities, and pydefect 0.10.1 for the correction", "known_error": "Seven anion vacancies' levels were 0.5 eV from measured ones on average; those tests had no larger supercell and no relaxation in the hybrid."}, "notes": ["An element's sites are numbered in the order in which the structure lists them.", "The remaining notes are on the crystal's structure and ground state.", "The measured crystal that matches it was made under high pressure, and may be only metastable at normal pressure.", "A real form can lie above another if it is made at high pressure or temperature. DFT can also misrank two forms, as r²SCAN puts rutile above anatase, and hcp Co above bcc."], "caution": "Some of these results are doubtful; see the notes after them.", "values": {"host_band_gap_eV": 1.01, "stable_charges": [2, 0], "further_charges_may_be_stable": true, "transition_levels": [{"charges": "+2/0", "above_valence_band_eV": 0.67, "below_conduction_band_eV": 0.34}]}, "structure": {"cell": {"a": 13.679, "b": 3.734, "c": 9.503, "beta": 94.74}, "sites": [["As", "4i", 0.1154, 0, 0.4328], ["As", "4i", 0.2955, 0, 0.8623], ["Se", "4i", 0.1309, 0, 0.9661], ["Se", "4i", 0.2728, 0, 0.3346], ["Se", "4i", 0.4665, 0, 0.7111]], "relaxed_in": "r²SCAN+rVV10", "starting_structure": "a measured one from the Crystallography Open Database"}, "ground_state": {"method": "r²SCAN+rVV10", "program": "our DFT code", "energy_above_hull_meV_per_atom": 14, "magnetic_order": "none"}, "notes_on_the_results": {"notes": ["Charges from +2 to 0 were calculated, in a supercell of 50 atoms whose images lie 9.5 Å apart. There, at one mean-value k-point, away from Γ, VASP relaxed 21 defect structures with PBEsol, and then, with r²SCAN+rVV10, the best at each charge that the defect held. A relaxation stops, often at its first step in the second functional, once it is predicted to gain under 4 meV more in the first or 8 meV in the second, and that gain is counted. One that runs out of steps may have up to 50 meV left. The size correction (after Kumagai and Oba) uses a static permittivity of 13 to 99 by axis. Each of three sites of Se had its own search through the charges. The numbers here are for the site Se3, on which the defect costs least in r²SCAN+rVV10, to within 0.1 eV, in mid-gap.", "VASP then relaxed the perfect cell and three of the defect's structures in HSE06, on the same lattice but without dispersion forces. The perfect cell's atoms moved by up to 0.03 Å, which gained 0.11 eV, and the defect's structures were given the same moves beforehand. The valence-band top is the perfect cell's highest level, moved by r²SCAN's step from its k-point to the true top. The gap of 1.01 eV is HSE06's by our DFT code on r²SCAN's structure, less the 0.05 eV by which relaxing narrowed it at the cell's k-point.", "With r²SCAN+rVV10, VASP also relaxed the states that are stable or nearly so in a larger supercell, of 100 atoms whose images lie 13.7 Å apart, and corrected them likewise. That changed their energies by +0.10 eV at +2, +0.05 eV at +1 and +0.14 eV at 0. HSE06 wasn't run in that cell, and its energies at those charges are given the same changes.", "As the Fermi level rises through the gap, the defect's charge seems to go from +2 to 0. (+2/0) lies 0.67 eV above the valence-band top and 0.34 eV below the conduction-band bottom. It takes more than one electron at once (negative U), and there the charge +1 lies 0.23 eV higher. No negative state was found to be stable in the gap.", "Counting from the valence-band top, the study from r²SCAN+rVV10's energies, in HSE06's gap of 1.06 eV on r²SCAN's structure, has (+2/0) at 0.52 eV.", "At a charge of +2, its 3 nearest As (at first 2.50 to 2.85 Å away) move by up to 0.6 Å outwards and 0.2 Å inwards. At a charge of 0, its 3 nearest As (at first 2.50 to 2.85 Å away) move by up to 0.6 Å outwards and 0.7 Å inwards.", "The defect's own relaxation in HSE06 gained 0.09 eV at +2, 0.06 eV at +1 and 0.06 eV at 0.", "The following capture's numbers are only for information, and aren't settled, since one of its two states isn't counted as stable. At a charge of +1 the defect can capture an electron from the conduction-band bottom, which frees 0.56 eV. The atoms then move, by 9.9 amu^½ Å in mass-weighted distance, and give 0.58 eV to phonons, which is more than that, so it gives off no light. Of that relaxation, 0.05 eV is the correction for the cell's size, mostly for the ions' polarisation beyond it. The motion and its forces are only those within the cell. By the forces that set off that motion, the phonons' mean energy is 9 meV, and so the Huang–Rhys factor is 63. The two states' parabolas cross 0.00 eV up, which is the classical barrier to capture without light. Any error in HSE06's gap passes into these energies. This capture is at the level (+1/0), 0.44 eV above the valence-band top and 0.56 eV below the conduction-band bottom. That isn't among the levels above, since the state at a charge of +1 misses being stable by 0.23 eV where it comes nearest. In that state, with one unpaired electron and 58% of the atoms' spin on one As, its 3 nearest As (at first 2.50 to 2.85 Å away) move by up to 0.6 Å outwards and 0.2 Å inwards.", "No run was made at a negative charge, since the search stops where PBEsol shows no level of the defect's own for more electrons, so such a state isn't ruled out.", "The levels on the other sites are only for information, and are from r²SCAN+rVV10's energies in the first supercell, counted from HSE06's valence-band top. On Se1 it costs 0.04 eV less in mid-gap, and has (+2/0) at 0.52 eV. On Se2 it costs 0.05 eV more in mid-gap, and has (+2/+1) at 0.36 eV; (+1/0) at 0.39 eV.", "The study in r²SCAN has these doubts, which the hybrid hasn't tested. With the Fermi level at the conduction-band bottom, As on Se's site and a distant vacancy of As together cost 2.3 eV less, so there this vacancy may turn into such a pair. A separate search, for the crystal's doping limits, found this defect lower in the first supercell, with a formation energy at the valence-band top of 2.05 eV at a charge of −2, though perhaps on another site. So a stable charge or a level may be missing or wrong here.", "The remaining notes are on the crystal's structure and ground state.", "The crystal lies 14 meV per atom above another structure of this formula, a measured one (COD 9011471) in space group P2_1/c, whose strongest bonds, judged by their lengths, form layers.", "At its size, the gap in r²SCAN+rVV10 is typically 20 to 40% too narrow, by our tests, and can be under half the real one."]}, "run_times": {"this_property": ["Our DFT code, r²SCAN single point, 2 runs (10 atoms): 6 s (40 k-points) and 14 s (160 k-points) on 4 vCPUs (AMD EPYC).", "Our DFT code, r²SCAN single point with band energies, 2 runs (10 atoms, 108 k-points): 7 s (bands at 67 k-points) and 11 s (bands at 157 k-points) on 16 vCPUs (AMD EPYC).", "Our DFT code, r²SCAN single point with band energies, 5 runs (10 atoms): from 9 s (108 k-points, bands at 10 k-points) to 18 s (108 k-points, bands at 55 k-points) on 4 vCPUs (AMD EPYC), summing to 65 s.", "Our DFT code, HSE06 single point with band energies (10 atoms, 81 k-points, bands at 13 k-points): 4.7 min on 16 vCPUs (AMD EPYC).", "Our DFT code, r²SCAN DFPT Γ-point phonons, permittivity and Born charges with their ground state (10 atoms, 108 k-points, 450-point k-mesh for the density and further k-points of its own for the field's response): 3.0 min on 16 vCPUs (AMD EPYC).", "pydefect, finite-size charge corrections, 23 runs: 2 to 3 s each on 4 vCPUs, summing to 51 s.", "Its runs, timed or not, include those on the perfect crystal, and the semilocal search for the defect's structures."]}}